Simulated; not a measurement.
{"material": "RhSn₂ on AlGaN₂(000-1)", "family": "contacts to nitride semiconductors", "design": {"semiconductor": "AlGaN2", "face": "(000-1)", "contact": "RhSn2"}, "name": "RhSn₂ on AlGaN₂(000-1)", "semiconductor": "AlGaN2", "semiconductor_face": "(000-1)", "contact": "RhSn2", "contact_structure": "relaxed from COD 1523795", "contact_space_group": "I4/mcm", "spin": "none, so any magnetic order is left out", "terminating_element": null, "segregated_element": null, "method": "Periodic cells of alternating semiconductor and contact, each with two interfaces and its own orientation of the contact, which takes the strain. The learned potential PET-MAD chose each cell's endings and arrangement. Our DFT code then relaxed all but the semiconductor's middle in r²SCAN (PAW, 480 eV). A barrier joins r²SCAN's Fermi level to the bulk's HSE06 band edges through the electrostatic potential in that middle, with spin–orbit coupling in the valence edge. It is the named face's, and the interface energy is the mean of that face's and the opposite one's. The interface energy is against the bulk semiconductor and the strained contact, whose strain energy is the learned potential's, at the chemical potentials given, which are in the middle of any range that is left free, and against the pure element for any added atoms. That with no reservoir has each cell at the potentials that favour it least, of those that the two crystals allow with the difference between the two mixed elements held as given. A relaxation has settled once its forces are under 0.12 eV/Å and the next step promises under 0.03 eV, or once they are under 0.35 eV/Å and two steps have gained under 0.03 eV.", "check_against_measurements": {"summary": "This method failed its comparison with measurements on such contacts. Against published electron barriers of 13 contacts on GaN and AlN, it was 1.16 eV off (root mean square), though studies of n-type and p-type layers differ by more than that among themselves. Within one study, the difference between two contacts was 1.00 eV off, which is worse than the 0.42 eV of predicting none. AlGaN₂, BN, most compounds and interface energies are unchecked. That comparison came before the search was made to favour stoichiometric faces, and a rerun of most of its cases was still worse than predicting none. The calculated gaps of GaN and AlN are 3.15 and 5.61 eV, against a measured 3.43 (Liu et al., MRS Proceedings) and 6.02 (Physical Review B 82, 075208, 2010). So these values are this method's, and aren't known to be a real contact's.", "properties": {}}, "notes": ["across this face the ordered alloy is a stack of pure planes, and each face is tried with only three of its four endings, so which parent compound's layer the contact meets, and a surplus of up to a plane, needn't be a preference", "on this polar face the barrier is rough, as the potential's slope in the semiconductor's middle is followed in a straight line to the face", "every interface is clean and at 0 K; the search lets the outer 3 to 4 Å of each crystal mix, which for a reactive metal can take up most or all of the contact, as that may be only 11 Å thick", "the search is short and can miss the lowest arrangement, and the barriers have no image lowering or band bending", "the k-mesh is shifted to leave out the zone's centre, so states at a band's very edge aren't sampled; a negative barrier means that the Fermi level lies in the band, and its size is rough", "VASP supplied the band edges' small steps from the k-mesh to the true extrema, and the spin–orbit shift", "the two mixed elements' chemical potentials differ as the energies of formation of AlN and GaN do, or as nearly as the contact allows", "in choosing the cells, any more or less N than a stoichiometric face has was priced at whichever end of the semiconductor's range of chemical potentials favours it least", "AlGaN₂ is an ordered crystal, which stands for the alloy with equal parts", "the search could add or remove outer atoms, so the element that meets the contact needn't be the one that usually ends this face"], "electron_barrier_eV": 2.84, "hole_barrier_eV": 1.34, "hse06_band_gap_eV": 4.18, "interface_energy_J_per_m2": 2.08, "interface_energy_with_no_reservoir_J_per_m2": 2.2, "values_are": "means over the cells", "cells_without_a_result": 0, "barrier_standard_error_eV": 0.19, "barrier_standard_error_is": "from these cells' scatter", "chemical_potentials_against_the_elements_eV": {"Al": -2.6, "Ga": -0.65, "N": -0.65, "Rh": -0.66, "Sn": -0.33}, "cells": [{"contact_face": "(110)", "contact_strains_percent": [3.8, -4.7], "area_angstrom2": 25.7, "formula": "Al15Ga12N27Rh6Sn13", "electron_barrier_eV": 3.15, "hole_barrier_eV": 1.03, "interface_energy_J_per_m2": 1.94, "rough_electron_barrier_at_the_opposite_face_eV": 0.42, "k_mesh": [6, 6, 1], "largest_force_eV_per_angstrom": 0.092, "relaxation_settled": true, "thickest_mixed_layer_angstrom": 0.0, "contact_atoms": 19, "contact_atoms_over_3.6_angstrom_from_the_semiconductors": 14, "structure_from_the_learned_potential": {"lattice_angstrom": [[4.718, 2.724, 0.0], [-4.718, 2.724, 0.0], [-1.572, 0.912, 38.756]], "species": ["Sn", "Sn", "Sn", "Al", "Al", "N", "N", "N", "Al", "Ga", "Ga", "Ga", "N", "N", "N", "Al", "Al", "Al", "N", "N", "N", "Ga", "Ga", "Ga", "N", "N", "N", "Al", "Al", "Al", "N", "N", "N", "Ga", "Ga", "Ga", "N", "N", "N", "Al", "Al", "Al", "N", "N", "N", "Ga", "Ga", "Ga", "N", "N", "N", "Al", "Al", "Al", "N", "N", "N", "Sn", "Sn", "Rh", "Rh", "Sn", "Sn", "Sn", "Sn", "Rh", "Rh", "Sn", "Sn", "Sn", "Sn", "Rh", "Rh"], "cartesian_positions_angstrom": [[-4.71, 2.723, -14.066], [1.614, 2.68, -13.114], [-1.583, 2.766, -13.116], [-1.564, 2.713, -10.422], [1.572, 2.732, -10.422], [1.564, 0.9, -9.928], [-0.001, 3.649, -9.912], [3.165, 3.617, -9.912], [0.006, -0.002, -10.47], [1.569, 0.903, -7.909], [-1.565, 0.902, -7.902], [0.001, 3.638, -7.902], [4.721, 2.724, -7.281], [1.573, 2.721, -7.295], [-1.573, 2.723, -7.295], [-1.572, 2.723, -5.369], [0.002, -0.001, -5.362], [1.574, 2.722, -5.369], [-3.144, 3.631, -4.828], [-1.573, 0.907, -4.829], [0.001, 3.629, -4.829], [-3.145, 3.632, -2.846], [-1.573, 0.908, -2.846], [0.0, 3.632, -2.846], [-1.573, 2.724, -2.178], [0.0, 0.0, -2.178], [1.573, 2.724, -2.178], [-1.573, 2.724, -0.286], [0.0, 0.0, -0.286], [1.573, 2.724, -0.286], [-3.145, 3.632, 0.286], [-1.573, 0.908, 0.286], [0.0, 3.632, 0.286], [-3.145, 3.632, 2.252], [-1.573, 0.908, 2.252], [0.0, 3.632, 2.252], [-1.573, 2.724, 2.919], [0.0, 0.0, 2.919], [1.573, 2.724, 2.919], [-1.572, 2.722, 4.816], [-0.001, 0.001, 4.816], [1.576, 2.726, 4.817], [-3.145, 3.632, 5.382], [-1.572, 0.908, 5.393], [-0.0, 3.632, 5.382], [1.573, 0.907, 7.343], [-0.002, 3.634, 7.344], [-1.57, 0.91, 7.371], [1.562, 2.718, 8.002], [-1.572, 2.737, 8.011], [-4.707, 2.719, 8.011], [1.626, 2.755, 9.895], [4.666, 2.752, 9.914], [-1.575, 2.665, 9.914], [-1.575, 0.907, 10.441], [-0.003, 3.639, 10.475], [-3.141, 3.626, 10.476], [1.502, 1.071, 12.58], [0.109, 3.49, 12.58], [-1.556, 3.638, 14.562], [-3.916, 2.281, 14.565], [-1.557, 0.915, 14.728], [1.547, 0.995, 16.702], [0.062, 3.563, 16.698], [-1.553, 0.914, 18.042], [-1.551, 3.64, 18.991], [-3.909, 2.277, 18.993], [0.804, 2.277, 19.721], [3.913, 2.345, 21.243], [-2.299, 2.209, 21.244], [0.804, 2.272, 22.708], [-3.908, 2.27, 23.469], [-1.554, 3.645, 23.471]]}, "structure_relaxed_in_r2scan": {"lattice_angstrom": [[4.718, 2.724, 0.0], [-4.718, 2.724, 0.0], [-1.666, 0.844, 38.733]], "species": ["Sn", "Sn", "Sn", "Al", "Al", "N", "N", "N", "Al", "Ga", "Ga", "Ga", "N", "N", "N", "Al", "Al", "Al", "N", "N", "N", "Ga", "Ga", "Ga", "N", "N", "N", "Al", "Al", "Al", "N", "N", "N", "Ga", "Ga", "Ga", "N", "N", "N", "Al", "Al", "Al", "N", "N", "N", "Ga", "Ga", "Ga", "N", "N", "N", "Al", "Al", "Al", "N", "N", "N", "Sn", "Sn", "Rh", "Rh", "Sn", "Sn", "Sn", "Sn", "Rh", "Rh", "Sn", "Sn", "Sn", "Sn", "Rh", "Rh"], "cartesian_positions_angstrom": [[-4.678, 2.748, -13.984], [1.641, 2.712, -13.106], [-1.569, 2.791, -13.105], [-1.563, 2.709, -10.44], [1.569, 2.738, -10.44], [1.563, 0.901, -9.93], [-0.004, 3.649, -9.901], [3.162, 3.616, -9.899], [0.001, -0.003, -10.54], [1.563, 0.901, -7.935], [-1.564, 0.898, -7.921], [-0.003, 3.642, -7.922], [4.721, 2.724, -7.269], [1.57, 2.72, -7.291], [-1.577, 2.723, -7.291], [-1.575, 2.723, -5.378], [0.001, -0.0, -5.368], [1.572, 2.722, -5.378], [-3.145, 3.632, -4.82], [-1.575, 0.908, -4.823], [-0.001, 3.629, -4.823], [-3.145, 3.632, -2.846], [-1.573, 0.908, -2.846], [0.0, 3.632, -2.846], [-1.573, 2.724, -2.178], [0.0, 0.0, -2.178], [1.573, 2.724, -2.178], [-1.573, 2.724, -0.286], [0.0, 0.0, -0.286], [1.573, 2.724, -0.286], [-3.145, 3.632, 0.286], [-1.573, 0.908, 0.286], [0.0, 3.632, 0.286], [-3.145, 3.632, 2.252], [-1.573, 0.908, 2.252], [0.0, 3.632, 2.252], [-1.573, 2.724, 2.919], [0.0, 0.0, 2.919], [1.573, 2.724, 2.919], [-1.572, 2.724, 4.822], [-0.0, 0.002, 4.821], [1.575, 2.726, 4.822], [-3.144, 3.633, 5.375], [-1.571, 0.91, 5.386], [0.001, 3.634, 5.375], [1.576, 0.909, 7.344], [0.001, 3.636, 7.344], [-1.569, 0.912, 7.369], [1.565, 2.721, 7.994], [-1.569, 2.739, 7.999], [-4.705, 2.722, 8.001], [1.622, 2.755, 9.893], [4.673, 2.754, 9.908], [-1.572, 2.674, 9.906], [-1.572, 0.912, 10.424], [-0.003, 3.645, 10.463], [-3.135, 3.628, 10.463], [1.517, 1.078, 12.579], [0.102, 3.491, 12.579], [-1.551, 3.637, 14.571], [-3.917, 2.288, 14.57], [-1.554, 0.92, 14.825], [1.57, 0.996, 16.71], [0.058, 3.577, 16.708], [-1.55, 0.922, 18.037], [-1.526, 3.605, 19.013], [-3.934, 2.32, 19.003], [0.825, 2.286, 19.711], [3.918, 2.353, 21.258], [-2.292, 2.208, 21.253], [0.736, 2.239, 22.72], [-3.84, 2.151, 23.481], [-1.631, 3.761, 23.493]]}}, {"contact_face": "(112)", "contact_strains_percent": [3.8, 1.5], "area_angstrom2": 51.4, "formula": "Al30Ga24N54Rh13Sn24", "electron_barrier_eV": 2.44, "hole_barrier_eV": 1.74, "interface_energy_J_per_m2": 2.08, "rough_electron_barrier_at_the_opposite_face_eV": 1.35, "k_mesh": [6, 4, 1], "largest_force_eV_per_angstrom": 0.034, "relaxation_settled": true, "thickest_mixed_layer_angstrom": 0.0, "contact_atoms": 37, "contact_atoms_over_3.6_angstrom_from_the_semiconductors": 23, "structure_from_the_learned_potential": {"lattice_angstrom": [[4.718, 2.724, 0.0], [-4.718, 8.172, 0.0], [1.438, -4.587, 38.041]], "species": ["Sn", "Rh", "Rh", "Sn", "Sn", "Sn", "Rh", "Rh", "Sn", "Sn", "Rh", "Sn", "Sn", "Al", "Al", "Al", "N", "N", "N", "N", "N", "N", "Al", "Al", "Al", "Ga", "Ga", "Ga", "N", "N", "Ga", "Ga", "N", "N", "N", "N", "Ga", "Al", "Al", "Al", "Al", "Al", "Al", "N", "N", "N", "N", "N", "N", "Ga", "Ga", "Ga", "Ga", "Ga", "Ga", "N", "N", "N", "N", "N", "N", "Al", "Al", "Al", "Al", "Al", "Al", "N", "N", "N", "N", "N", "N", "Ga", "Ga", "Ga", "Ga", "Ga", "Ga", "N", "N", "N", "N", "N", "N", "Al", "Al", "Al", "Al", "Al", "Al", "N", "N", "N", "N", "N", "N", "Ga", "Ga", "Ga", "Ga", "Ga", "Ga", "N", "N", "N", "N", "N", "N", "Al", "Al", "Al", "Al", "Al", "Al", "N", "N", "N", "N", "N", "N", "Sn", "Sn", "Sn", "Sn", "Rh", "Rh", "Sn", "Rh", "Rh", "Sn", "Sn", "Sn", "Sn", "Sn", "Sn", "Rh", "Rh", "Sn", "Sn", "Sn", "Sn", "Rh", "Rh", "Sn"], "cartesian_positions_angstrom": [[0.306, 3.773, -16.506], [0.466, 6.456, -15.799], [2.708, 2.559, -15.802], [-2.326, 5.954, -15.739], [-3.837, 8.577, -15.738], [2.756, 5.183, -15.183], [-2.846, 4.735, -13.426], [-0.451, 0.575, -13.432], [-0.35, 5.904, -13.199], [1.809, 2.16, -13.191], [-2.473, 7.634, -12.908], [-0.224, 8.924, -13.348], [-1.008, 3.023, -12.623], [-1.65, 8.124, -10.607], [0.009, 0.02, -10.701], [-3.119, 5.442, -10.698], [-0.022, 9.064, -10.094], [0.061, 3.665, -9.77], [-1.586, 6.327, -9.93], [-3.176, 9.078, -9.932], [1.57, 6.393, -9.868], [3.178, 3.606, -9.868], [0.023, 5.46, -10.334], [1.595, 2.734, -10.331], [-1.549, 2.735, -10.112], [-0.008, 9.074, -8.05], [-1.596, 6.36, -7.944], [-3.153, 9.055, -7.945], [-0.015, 5.477, -7.257], [1.591, 2.694, -7.257], [1.551, 6.398, -7.876], [3.172, 3.59, -7.875], [-1.58, 2.719, -7.3], [-1.561, 8.177, -7.323], [1.55, 8.205, -7.29], [0.018, 10.858, -7.29], [0.036, 3.651, -7.796], [1.565, 8.188, -5.379], [-1.565, 8.176, -5.399], [3.141, 5.444, -5.37], [-0.008, 5.463, -5.354], [0.011, -0.017, -5.378], [1.583, 2.708, -5.354], [-0.005, 9.075, -4.814], [-3.141, 9.068, -4.82], [1.575, 6.363, -4.825], [-1.58, 6.364, -4.82], [3.154, 3.628, -4.825], [0.001, 3.631, -4.829], [0.0, 9.08, -2.846], [-3.145, 9.08, -2.846], [1.573, 6.356, -2.846], [-1.573, 6.356, -2.846], [3.145, 3.632, -2.846], [0.0, 3.632, -2.846], [1.573, 8.172, -2.178], [-1.573, 8.172, -2.178], [3.145, 5.448, -2.178], [0.0, 5.448, -2.178], [0.0, 0.0, -2.178], [1.573, 2.724, -2.178], [1.573, 8.172, -0.286], [-1.573, 8.172, -0.286], [3.145, 5.448, -0.286], [0.0, 5.448, -0.286], [0.0, 0.0, -0.286], [1.573, 2.724, -0.286], [0.0, 9.08, 0.286], [-3.145, 9.08, 0.286], [1.573, 6.356, 0.286], [-1.573, 6.356, 0.286], [3.145, 3.632, 0.286], [0.0, 3.632, 0.286], [0.0, 9.08, 2.252], [-3.145, 9.08, 2.252], [1.573, 6.356, 2.252], [-1.573, 6.356, 2.252], [3.145, 3.632, 2.252], [0.0, 3.632, 2.252], [1.573, 8.172, 2.919], [-1.573, 8.172, 2.919], [3.145, 5.448, 2.919], [0.0, 5.448, 2.919], [0.0, 0.0, 2.919], [1.573, 2.724, 2.919], [1.573, 8.175, 4.815], [-1.569, 8.174, 4.808], [3.146, 5.448, 4.808], [-0.002, 5.448, 4.81], [0.003, -0.002, 4.815], [1.572, 2.722, 4.81], [-0.002, 9.078, 5.4], [-3.139, 9.077, 5.393], [1.571, 6.355, 5.379], [-1.572, 6.362, 5.393], [3.144, 3.631, 5.379], [-0.001, 3.631, 5.389], [3.137, 3.63, 7.33], [1.566, 6.351, 7.331], [-3.127, 9.078, 7.355], [-0.003, 3.631, 7.35], [-1.566, 6.374, 7.355], [-0.004, 9.078, 7.368], [-0.001, 0.015, 7.991], [-3.134, 5.441, 7.991], [3.134, 5.442, 7.998], [-0.004, 5.45, 8.015], [1.571, 2.722, 8.014], [-1.568, 8.176, 8.089], [0.004, 0.049, 9.86], [-3.102, 5.427, 9.861], [3.116, 5.432, 9.877], [1.559, 2.7, 9.909], [-0.029, 5.448, 9.911], [-1.55, 8.185, 10.023], [0.088, 9.131, 10.433], [-0.03, 3.614, 10.425], [3.125, 3.619, 10.467], [1.551, 6.345, 10.468], [1.556, 0.92, 10.532], [-1.572, 6.336, 10.534], [-3.75, 6.916, 12.339], [-0.084, 3.58, 12.58], [3.082, 3.561, 12.672], [1.482, 6.338, 12.675], [1.249, 1.308, 12.793], [-1.391, 5.871, 12.794], [-1.182, 8.397, 13.665], [2.59, 2.263, 15.211], [0.116, 6.553, 15.204], [-4.156, 8.528, 15.211], [-2.555, 5.756, 15.211], [2.204, 4.901, 15.914], [-0.915, 8.549, 16.8], [1.053, 2.474, 17.501], [-0.476, 5.119, 17.499], [3.851, 3.158, 17.552], [1.512, 7.198, 17.549], [-3.141, 7.266, 18.347], [2.801, 5.249, 19.158], [0.096, 7.333, 19.878], [-1.463, 10.034, 19.879], [-1.832, 5.257, 19.879], [0.491, 1.236, 19.883], [0.626, 3.988, 20.89]]}, "structure_relaxed_in_r2scan": {"lattice_angstrom": [[4.718, 2.724, 0.0], [-4.718, 8.172, 0.0], [1.531, -4.534, 38.099]], "species": ["Sn", "Rh", "Rh", "Sn", "Sn", "Sn", "Rh", "Rh", "Sn", "Sn", "Rh", "Sn", "Sn", "Al", "Al", "Al", "N", "N", "N", "N", "N", "N", "Al", "Al", "Al", "Ga", "Ga", "Ga", "N", "N", "Ga", "Ga", "N", "N", "N", "N", "Ga", "Al", "Al", "Al", "Al", "Al", "Al", "N", "N", "N", "N", "N", "N", "Ga", "Ga", "Ga", "Ga", "Ga", "Ga", "N", "N", "N", "N", "N", "N", "Al", "Al", "Al", "Al", "Al", "Al", "N", "N", "N", "N", "N", "N", "Ga", "Ga", "Ga", "Ga", "Ga", "Ga", "N", "N", "N", "N", "N", "N", "Al", "Al", "Al", "Al", "Al", "Al", "N", "N", "N", "N", "N", "N", "Ga", "Ga", "Ga", "Ga", "Ga", "Ga", "N", "N", "N", "N", "N", "N", "Al", "Al", "Al", "Al", "Al", "Al", "N", "N", "N", "N", "N", "N", "Sn", "Sn", "Sn", "Sn", "Rh", "Rh", "Sn", "Rh", "Rh", "Sn", "Sn", "Sn", "Sn", "Sn", "Sn", "Rh", "Rh", "Sn", "Sn", "Sn", "Sn", "Rh", "Rh", "Sn"], "cartesian_positions_angstrom": [[0.147, 3.685, -16.529], [0.293, 6.368, -15.814], [2.545, 2.461, -15.813], [-2.459, 5.897, -15.769], [-3.958, 8.495, -15.767], [2.597, 5.097, -15.242], [-2.99, 4.687, -13.48], [-0.574, 0.502, -13.488], [-0.51, 5.859, -13.187], [1.681, 2.062, -13.186], [-2.666, 7.534, -12.791], [-0.386, 8.848, -13.363], [-1.122, 2.974, -12.714], [-1.668, 8.117, -10.583], [0.038, 0.011, -10.692], [-3.113, 5.474, -10.691], [-0.03, 9.061, -10.065], [0.075, 3.675, -9.811], [-1.572, 6.326, -9.897], [-3.172, 9.093, -9.898], [1.585, 6.403, -9.879], [3.192, 3.618, -9.88], [0.033, 5.479, -10.393], [1.616, 2.735, -10.392], [-1.535, 2.745, -10.209], [-0.002, 9.078, -8.047], [-1.582, 6.36, -7.943], [-3.147, 9.069, -7.943], [0.003, 5.476, -7.252], [1.599, 2.711, -7.253], [1.566, 6.398, -7.909], [3.179, 3.604, -7.909], [-1.563, 2.729, -7.294], [-1.556, 8.181, -7.306], [1.557, 8.203, -7.282], [0.02, 10.866, -7.282], [0.046, 3.658, -7.849], [1.569, 8.188, -5.384], [-1.561, 8.178, -5.399], [3.15, 5.45, -5.38], [0.002, 5.463, -5.363], [0.012, -0.012, -5.384], [1.587, 2.718, -5.363], [0.0, 9.08, -4.806], [-3.138, 9.074, -4.813], [1.582, 6.366, -4.814], [-1.574, 6.364, -4.813], [3.158, 3.634, -4.814], [0.007, 3.636, -4.815], [0.0, 9.08, -2.846], [-3.145, 9.08, -2.846], [1.573, 6.356, -2.846], [-1.573, 6.356, -2.846], [3.145, 3.632, -2.846], [0.0, 3.632, -2.846], [1.573, 8.172, -2.178], [-1.573, 8.172, -2.178], [3.145, 5.448, -2.178], [0.0, 5.448, -2.178], [0.0, 0.0, -2.178], [1.573, 2.724, -2.178], [1.573, 8.172, -0.286], [-1.573, 8.172, -0.286], [3.145, 5.448, -0.286], [0.0, 5.448, -0.286], [0.0, 0.0, -0.286], [1.573, 2.724, -0.286], [0.0, 9.08, 0.286], [-3.145, 9.08, 0.286], [1.573, 6.356, 0.286], [-1.573, 6.356, 0.286], [3.145, 3.632, 0.286], [0.0, 3.632, 0.286], [0.0, 9.08, 2.252], [-3.145, 9.08, 2.252], [1.573, 6.356, 2.252], [-1.573, 6.356, 2.252], [3.145, 3.632, 2.252], [0.0, 3.632, 2.252], [1.573, 8.172, 2.919], [-1.573, 8.172, 2.919], [3.145, 5.448, 2.919], [0.0, 5.448, 2.919], [0.0, 0.0, 2.919], [1.573, 2.724, 2.919], [1.574, 8.177, 4.821], [-1.569, 8.174, 4.814], [3.146, 5.448, 4.813], [0.0, 5.449, 4.816], [0.005, -0.001, 4.821], [1.573, 2.724, 4.816], [-0.001, 9.079, 5.393], [-3.137, 9.08, 5.388], [1.574, 6.357, 5.374], [-1.568, 6.363, 5.388], [3.147, 3.632, 5.374], [-0.0, 3.632, 5.382], [3.141, 3.631, 7.335], [1.57, 6.352, 7.335], [-3.123, 9.08, 7.359], [0.001, 3.632, 7.351], [-1.562, 6.375, 7.359], [0.001, 9.08, 7.367], [0.003, 0.016, 7.981], [-3.13, 5.442, 7.981], [3.14, 5.444, 7.991], [0.002, 5.449, 8.003], [1.575, 2.724, 8.003], [-1.56, 8.179, 8.07], [0.014, 0.05, 9.865], [-3.095, 5.435, 9.865], [3.124, 5.436, 9.878], [1.562, 2.7, 9.91], [-0.026, 5.451, 9.911], [-1.549, 8.185, 10.018], [0.092, 9.133, 10.43], [-0.023, 3.618, 10.421], [3.131, 3.62, 10.45], [1.555, 6.349, 10.45], [1.566, 0.922, 10.502], [-1.564, 6.343, 10.502], [-3.798, 6.887, 12.373], [-0.081, 3.585, 12.602], [3.073, 3.569, 12.669], [1.482, 6.324, 12.67], [1.222, 1.293, 12.781], [-1.414, 5.859, 12.782], [-1.219, 8.376, 13.692], [2.537, 2.222, 15.243], [0.048, 6.533, 15.243], [-4.202, 8.497, 15.218], [-2.605, 5.731, 15.219], [2.147, 4.87, 15.938], [-0.947, 8.532, 16.831], [1.012, 2.456, 17.528], [-0.512, 5.095, 17.529], [3.796, 3.184, 17.557], [1.512, 7.138, 17.557], [-3.185, 7.242, 18.368], [2.764, 5.227, 19.172], [0.062, 7.297, 19.913], [-1.511, 10.022, 19.912], [-1.87, 5.236, 19.899], [0.451, 1.216, 19.9], [0.573, 3.96, 20.904]]}}, {"contact_face": "(112)", "contact_strains_percent": [3.8, 1.5], "area_angstrom2": 51.4, "formula": "Al30Ga24N54Rh10Sn20", "electron_barrier_eV": 2.61, "hole_barrier_eV": 1.58, "interface_energy_J_per_m2": 2.16, "rough_electron_barrier_at_the_opposite_face_eV": 0.98, "k_mesh": [6, 4, 1], "largest_force_eV_per_angstrom": 0.029, "relaxation_settled": true, "thickest_mixed_layer_angstrom": 0.0, "contact_atoms": 30, "contact_atoms_over_3.6_angstrom_from_the_semiconductors": 18, "structure_from_the_learned_potential": {"lattice_angstrom": [[4.718, 2.724, 0.0], [-4.718, 8.172, 0.0], [-1.18, 2.964, 35.461]], "species": ["Sn", "Sn", "Rh", "Rh", "Sn", "Sn", "Sn", "Sn", "Rh", "Rh", "Sn", "Sn", "Al", "Al", "N", "Al", "N", "N", "N", "Al", "N", "N", "Al", "Al", "Ga", "N", "Ga", "N", "Ga", "Ga", "N", "N", "N", "N", "Ga", "Ga", "Al", "Al", "Al", "Al", "Al", "Al", "N", "N", "N", "N", "N", "N", "Ga", "Ga", "Ga", "Ga", "Ga", "Ga", "N", "N", "N", "N", "N", "N", "Al", "Al", "Al", "Al", "Al", "Al", "N", "N", "N", "N", "N", "N", "Ga", "Ga", "Ga", "Ga", "Ga", "Ga", "N", "N", "N", "N", "N", "N", "Al", "Al", "Al", "Al", "Al", "Al", "N", "N", "N", "N", "N", "N", "Ga", "Ga", "Ga", "Ga", "Ga", "Ga", "N", "N", "N", "N", "N", "N", "Al", "Al", "Al", "Al", "Al", "Al", "N", "N", "N", "N", "N", "N", "Sn", "Sn", "Rh", "Rh", "Sn", "Sn", "Rh", "Rh", "Sn", "Sn", "Sn", "Sn", "Sn", "Rh", "Sn", "Rh", "Sn", "Sn"], "cartesian_positions_angstrom": [[0.682, 2.237, -15.819], [-0.86, 4.91, -15.828], [3.506, 2.867, -15.849], [1.114, 7.018, -15.854], [-1.173, 8.38, -15.466], [2.104, 4.849, -14.228], [-0.126, 0.142, -13.298], [-3.081, 5.268, -13.301], [1.884, 2.311, -13.375], [-0.21, 5.93, -13.376], [-0.406, 3.401, -12.806], [-1.935, 7.97, -12.836], [1.599, 2.689, -10.64], [-0.015, 5.481, -10.636], [0.05, 3.656, -9.938], [-3.143, 5.437, -10.422], [0.009, 9.081, -9.896], [1.561, 6.344, -9.949], [3.133, 3.624, -9.948], [-1.552, 2.732, -10.362], [1.542, 0.926, -9.872], [-1.569, 6.313, -9.87], [-4.723, 8.173, -10.423], [-1.592, 8.155, -10.266], [1.564, 6.346, -7.928], [-1.559, 2.728, -7.322], [3.133, 3.625, -7.928], [-0.012, 10.9, -7.281], [-1.561, 6.326, -7.893], [1.554, 0.93, -7.895], [-1.581, 8.166, -7.301], [1.572, 8.158, -7.282], [0.013, 5.442, -7.27], [1.574, 2.734, -7.271], [0.029, 3.647, -7.946], [0.009, 9.084, -7.878], [1.575, 8.166, -5.366], [-1.575, 8.169, -5.375], [3.151, 5.45, -5.388], [0.006, 5.444, -5.364], [-0.004, 0.002, -5.366], [1.573, 2.729, -5.364], [-0.002, 9.077, -4.828], [-3.146, 9.079, -4.826], [1.578, 6.352, -4.824], [-1.572, 6.354, -4.825], [3.145, 3.637, -4.824], [-0.002, 3.63, -4.82], [0.0, 9.08, -2.846], [-3.145, 9.08, -2.846], [1.573, 6.356, -2.846], [-1.573, 6.356, -2.846], [3.145, 3.632, -2.846], [0.0, 3.632, -2.846], [1.573, 8.172, -2.178], [-1.573, 8.172, -2.178], [3.145, 5.448, -2.178], [0.0, 5.448, -2.178], [0.0, 0.0, -2.178], [1.573, 2.724, -2.178], [1.573, 8.172, -0.286], [-1.573, 8.172, -0.286], [3.145, 5.448, -0.286], [0.0, 5.448, -0.286], [0.0, 0.0, -0.286], [1.573, 2.724, -0.286], [0.0, 9.08, 0.286], [-3.145, 9.08, 0.286], [1.573, 6.356, 0.286], [-1.573, 6.356, 0.286], [3.145, 3.632, 0.286], [0.0, 3.632, 0.286], [0.0, 9.08, 2.252], [-3.145, 9.08, 2.252], [1.573, 6.356, 2.252], [-1.573, 6.356, 2.252], [3.145, 3.632, 2.252], [0.0, 3.632, 2.252], [1.573, 8.172, 2.919], [-1.573, 8.172, 2.919], [3.145, 5.448, 2.919], [0.0, 5.448, 2.919], [0.0, 0.0, 2.919], [1.573, 2.724, 2.919], [1.574, 8.173, 4.812], [-1.567, 8.168, 4.815], [3.142, 5.453, 4.812], [-0.0, 5.454, 4.815], [0.003, -0.006, 4.812], [1.572, 2.724, 4.808], [0.005, 9.072, 5.4], [-3.14, 9.075, 5.377], [1.568, 6.364, 5.4], [-1.577, 6.353, 5.404], [3.147, 3.632, 5.368], [-0.001, 3.638, 5.377], [3.147, 3.634, 7.319], [-3.137, 9.067, 7.332], [-0.008, 3.648, 7.332], [-1.583, 6.351, 7.373], [1.565, 6.381, 7.371], [0.017, 9.062, 7.371], [1.566, 2.721, 7.961], [-0.002, 10.893, 7.975], [3.141, 5.45, 7.976], [-1.569, 8.166, 8.031], [-0.004, 5.456, 8.031], [-3.134, 5.456, 8.111], [1.56, 2.717, 9.826], [-0.016, 10.868, 9.855], [3.112, 5.448, 9.856], [-1.542, 8.176, 9.928], [0.019, 5.473, 9.928], [-3.122, 5.462, 10.076], [3.124, 3.62, 10.377], [1.556, 0.903, 10.403], [-0.013, 3.62, 10.402], [-0.005, 9.11, 10.5], [1.596, 6.336, 10.502], [-1.519, 6.387, 10.621], [-3.292, 8.953, 12.538], [-0.189, 3.572, 12.538], [-0.454, 9.459, 12.604], [1.673, 5.769, 12.607], [3.059, 3.58, 12.542], [-0.738, 6.838, 12.739], [0.114, 4.896, 14.832], [-1.989, 8.553, 14.829], [0.733, 9.41, 14.888], [2.219, 6.828, 14.89], [0.628, 2.183, 15.592], [-0.996, 6.697, 16.487], [1.724, 4.668, 17.104], [-3.408, 8.013, 17.233], [3.328, 1.898, 17.099], [-1.075, 3.97, 17.245], [1.224, 7.976, 18.05], [0.069, 1.868, 18.737]]}, "structure_relaxed_in_r2scan": {"lattice_angstrom": [[4.718, 2.724, 0.0], [-4.718, 8.172, 0.0], [-1.171, 2.963, 35.488]], "species": ["Sn", "Sn", "Rh", "Rh", "Sn", "Sn", "Sn", "Sn", "Rh", "Rh", "Sn", "Sn", "Al", "Al", "N", "Al", "N", "N", "N", "Al", "N", "N", "Al", "Al", "Ga", "N", "Ga", "N", "Ga", "Ga", "N", "N", "N", "N", "Ga", "Ga", "Al", "Al", "Al", "Al", "Al", "Al", "N", "N", "N", "N", "N", "N", "Ga", "Ga", "Ga", "Ga", "Ga", "Ga", "N", "N", "N", "N", "N", "N", "Al", "Al", "Al", "Al", "Al", "Al", "N", "N", "N", "N", "N", "N", "Ga", "Ga", "Ga", "Ga", "Ga", "Ga", "N", "N", "N", "N", "N", "N", "Al", "Al", "Al", "Al", "Al", "Al", "N", "N", "N", "N", "N", "N", "Ga", "Ga", "Ga", "Ga", "Ga", "Ga", "N", "N", "N", "N", "N", "N", "Al", "Al", "Al", "Al", "Al", "Al", "N", "N", "N", "N", "N", "N", "Sn", "Sn", "Rh", "Rh", "Sn", "Sn", "Rh", "Rh", "Sn", "Sn", "Sn", "Sn", "Sn", "Rh", "Sn", "Rh", "Sn", "Sn"], "cartesian_positions_angstrom": [[0.691, 2.253, -15.882], [-0.846, 4.912, -15.883], [3.5, 2.843, -15.866], [1.075, 7.044, -15.866], [-1.214, 8.37, -15.475], [2.106, 4.846, -14.294], [-0.139, 0.182, -13.32], [-3.055, 5.232, -13.319], [1.887, 2.294, -13.409], [-0.216, 5.933, -13.409], [-0.426, 3.384, -12.833], [-1.973, 7.94, -12.845], [1.594, 2.699, -10.636], [-0.01, 5.479, -10.636], [0.056, 3.664, -9.905], [-3.146, 5.438, -10.474], [-0.001, 9.079, -9.913], [1.569, 6.348, -9.939], [3.137, 3.632, -9.939], [-1.535, 2.745, -10.418], [1.539, 0.928, -9.87], [-1.572, 6.316, -9.87], [-4.727, 8.176, -10.474], [-1.607, 8.152, -10.302], [1.566, 6.346, -7.952], [-1.562, 2.73, -7.304], [3.133, 3.631, -7.952], [-0.013, 10.898, -7.277], [-1.563, 6.324, -7.912], [1.55, 0.932, -7.912], [-1.58, 8.168, -7.3], [1.568, 8.159, -7.277], [0.012, 5.447, -7.26], [1.579, 2.735, -7.26], [0.028, 3.648, -7.951], [0.008, 9.084, -7.914], [1.571, 8.166, -5.375], [-1.575, 8.17, -5.386], [3.15, 5.45, -5.392], [0.006, 5.447, -5.37], [-0.005, 0.002, -5.375], [1.574, 2.729, -5.37], [-0.003, 9.079, -4.818], [-3.145, 9.079, -4.817], [1.578, 6.354, -4.812], [-1.574, 6.355, -4.817], [3.146, 3.637, -4.812], [-0.001, 3.632, -4.811], [0.0, 9.08, -2.846], [-3.145, 9.08, -2.846], [1.573, 6.356, -2.846], [-1.573, 6.356, -2.846], [3.145, 3.632, -2.846], [0.0, 3.632, -2.846], [1.573, 8.172, -2.178], [-1.573, 8.172, -2.178], [3.145, 5.448, -2.178], [0.0, 5.448, -2.178], [0.0, 0.0, -2.178], [1.573, 2.724, -2.178], [1.573, 8.172, -0.286], [-1.573, 8.172, -0.286], [3.145, 5.448, -0.286], [0.0, 5.448, -0.286], [0.0, 0.0, -0.286], [1.573, 2.724, -0.286], [0.0, 9.08, 0.286], [-3.145, 9.08, 0.286], [1.573, 6.356, 0.286], [-1.573, 6.356, 0.286], [3.145, 3.632, 0.286], [0.0, 3.632, 0.286], [0.0, 9.08, 2.252], [-3.145, 9.08, 2.252], [1.573, 6.356, 2.252], [-1.573, 6.356, 2.252], [3.145, 3.632, 2.252], [0.0, 3.632, 2.252], [1.573, 8.172, 2.919], [-1.573, 8.172, 2.919], [3.145, 5.448, 2.919], [0.0, 5.448, 2.919], [0.0, 0.0, 2.919], [1.573, 2.724, 2.919], [1.574, 8.173, 4.819], [-1.567, 8.17, 4.821], [3.142, 5.454, 4.819], [0.001, 5.454, 4.821], [0.003, -0.005, 4.819], [1.573, 2.725, 4.814], [0.006, 9.074, 5.394], [-3.14, 9.078, 5.372], [1.57, 6.364, 5.394], [-1.575, 6.355, 5.393], [3.148, 3.634, 5.365], [0.001, 3.638, 5.372], [3.149, 3.635, 7.324], [-3.135, 9.068, 7.335], [-0.005, 3.647, 7.335], [-1.579, 6.353, 7.369], [1.569, 6.382, 7.375], [0.02, 9.065, 7.375], [1.568, 2.722, 7.955], [0.001, 10.896, 7.968], [3.146, 5.449, 7.968], [-1.566, 8.168, 8.018], [-0.001, 5.456, 8.018], [-3.128, 5.459, 8.09], [1.566, 2.72, 9.83], [-0.015, 10.87, 9.86], [3.115, 5.449, 9.86], [-1.54, 8.178, 9.923], [0.021, 5.475, 9.922], [-3.122, 5.462, 10.061], [3.128, 3.622, 10.373], [1.561, 0.9, 10.393], [-0.013, 3.626, 10.393], [-0.002, 9.109, 10.468], [1.596, 6.34, 10.468], [-1.516, 6.39, 10.603], [-3.289, 9.002, 12.537], [-0.14, 3.548, 12.537], [-0.413, 9.461, 12.59], [1.695, 5.809, 12.59], [3.034, 3.568, 12.566], [-0.766, 6.823, 12.731], [0.07, 4.856, 14.822], [-2.051, 8.531, 14.822], [0.687, 9.374, 14.904], [2.168, 6.807, 14.904], [0.474, 2.093, 15.633], [-1.036, 6.668, 16.448], [1.694, 4.629, 17.062], [-3.423, 7.986, 17.264], [3.281, 1.882, 17.06], [-1.092, 3.95, 17.266], [1.201, 7.961, 18.019], [0.053, 1.85, 18.802]]}}, {"contact_face": "(100)", "contact_strains_percent": [-2.2, -4.7], "area_angstrom2": 34.3, "formula": "Al20Ga16N36Rh10Sn16", "electron_barrier_eV": 3.17, "hole_barrier_eV": 1.02, "interface_energy_J_per_m2": 2.13, "rough_electron_barrier_at_the_opposite_face_eV": 1.1, "k_mesh": [6, 4, 1], "largest_force_eV_per_angstrom": 0.045, "relaxation_settled": true, "thickest_mixed_layer_angstrom": 0.0, "contact_atoms": 26, "contact_atoms_over_3.6_angstrom_from_the_semiconductors": 20, "structure_from_the_learned_potential": {"lattice_angstrom": [[4.718, 2.724, 0.0], [-3.145, 5.448, 0.0], [-3.059, 0.167, 38.155]], "species": ["Sn", "Sn", "Sn", "Sn", "Rh", "Rh", "Sn", "Sn", "Rh", "Al", "N", "Al", "N", "N", "N", "Al", "Al", "Ga", "N", "Ga", "N", "Ga", "N", "N", "Ga", "Al", "Al", "Al", "Al", "N", "N", "N", "N", "Ga", "Ga", "Ga", "Ga", "N", "N", "N", "N", "Al", "Al", "Al", "Al", "N", "N", "N", "N", "Ga", "Ga", "Ga", "Ga", "N", "N", "N", "N", "Al", "Al", "Al", "Al", "N", "N", "N", "N", "Ga", "Ga", "Ga", "Ga", "N", "N", "N", "N", "Al", "Al", "Al", "Al", "N", "N", "N", "N", "Sn", "Rh", "Sn", "Rh", "Rh", "Sn", "Sn", "Sn", "Sn", "Rh", "Rh", "Sn", "Sn", "Sn", "Sn", "Rh", "Rh"], "cartesian_positions_angstrom": [[0.102, 2.993, -16.52], [1.451, 6.144, -16.488], [3.041, 3.374, -15.294], [-1.5, 5.759, -15.152], [0.791, 4.532, -14.462], [-1.59, 3.194, -14.414], [0.605, 2.228, -13.144], [1.03, 6.639, -12.978], [3.065, 3.538, -12.61], [-0.074, 0.05, -10.485], [1.601, 6.366, -9.953], [1.64, 2.753, -10.497], [3.14, 3.645, -9.767], [-0.006, 3.618, -9.999], [-1.583, 6.35, -9.986], [-1.571, 2.649, -10.54], [0.012, 5.447, -10.411], [1.567, 0.906, -7.936], [3.149, 5.464, -7.271], [3.143, 3.634, -7.831], [0.005, 5.446, -7.324], [-0.005, 3.62, -7.944], [0.014, -0.008, -7.276], [1.553, 2.711, -7.285], [1.59, 6.36, -7.924], [-1.57, 2.733, -5.361], [0.002, 5.447, -5.386], [0.008, -0.005, -5.364], [1.566, 2.719, -5.368], [1.568, 6.353, -4.824], [-1.568, 6.352, -4.824], [3.146, 3.631, -4.832], [0.002, 3.636, -4.822], [1.573, 6.356, -2.846], [-1.573, 6.356, -2.846], [3.145, 3.632, -2.846], [0.0, 3.632, -2.846], [-1.573, 2.724, -2.178], [0.0, 5.448, -2.178], [0.0, 0.0, -2.178], [1.573, 2.724, -2.178], [-1.573, 2.724, -0.286], [0.0, 5.448, -0.286], [0.0, 0.0, -0.286], [1.573, 2.724, -0.286], [1.573, 6.356, 0.286], [-1.573, 6.356, 0.286], [3.145, 3.632, 0.286], [0.0, 3.632, 0.286], [1.573, 6.356, 2.252], [-1.573, 6.356, 2.252], [3.145, 3.632, 2.252], [0.0, 3.632, 2.252], [-1.573, 2.724, 2.919], [0.0, 5.448, 2.919], [0.0, 0.0, 2.919], [1.573, 2.724, 2.919], [-1.572, 2.723, 4.815], [0.004, 5.447, 4.818], [0.001, -0.001, 4.822], [1.572, 2.727, 4.815], [1.576, 6.351, 5.387], [-1.569, 6.361, 5.376], [3.142, 3.633, 5.387], [-0.003, 3.629, 5.391], [1.582, 0.922, 7.338], [-0.011, 3.63, 7.363], [3.141, 3.636, 7.357], [1.582, 6.344, 7.361], [0.009, 0.005, 7.955], [-0.004, 5.449, 7.998], [-1.57, 2.713, 8.048], [1.565, 2.733, 8.025], [-3.096, 5.417, 9.834], [0.023, 5.502, 9.904], [3.108, 5.442, 9.977], [1.562, 2.719, 9.935], [1.564, 6.385, 10.442], [1.572, 0.905, 10.437], [3.175, 3.581, 10.462], [-0.014, 3.66, 10.494], [3.575, 2.732, 12.424], [1.511, 0.917, 12.574], [-0.308, 4.069, 12.573], [-0.677, 1.994, 14.234], [1.648, 3.344, 14.25], [1.755, 5.931, 14.823], [1.582, 0.778, 15.139], [3.363, 3.137, 16.273], [-0.045, 3.582, 16.285], [-2.281, 4.73, 17.34], [0.077, 6.094, 17.359], [0.972, 1.822, 18.399], [2.333, 4.913, 18.36], [3.898, 2.2, 19.561], [-0.597, 4.533, 19.553], [1.656, 3.374, 20.648], [-0.704, 2.001, 20.62]]}, "structure_relaxed_in_r2scan": {"lattice_angstrom": [[4.718, 2.724, 0.0], [-3.145, 5.448, 0.0], [-3.002, 0.228, 38.206]], "species": ["Sn", "Sn", "Sn", "Sn", "Rh", "Rh", "Sn", "Sn", "Rh", "Al", "N", "Al", "N", "N", "N", "Al", "Al", "Ga", "N", "Ga", "N", "Ga", "N", "N", "Ga", "Al", "Al", "Al", "Al", "N", "N", "N", "N", "Ga", "Ga", "Ga", "Ga", "N", "N", "N", "N", "Al", "Al", "Al", "Al", "N", "N", "N", "N", "Ga", "Ga", "Ga", "Ga", "N", "N", "N", "N", "Al", "Al", "Al", "Al", "N", "N", "N", "N", "Ga", "Ga", "Ga", "Ga", "N", "N", "N", "N", "Al", "Al", "Al", "Al", "N", "N", "N", "N", "Sn", "Rh", "Sn", "Rh", "Rh", "Sn", "Sn", "Sn", "Sn", "Rh", "Rh", "Sn", "Sn", "Sn", "Sn", "Rh", "Rh"], "cartesian_positions_angstrom": [[0.043, 2.929, -16.52], [1.409, 6.095, -16.479], [2.998, 3.305, -15.34], [-1.523, 5.698, -15.124], [0.757, 4.446, -14.457], [-1.666, 3.143, -14.347], [0.584, 2.184, -13.135], [0.893, 6.535, -12.941], [3.085, 3.51, -12.643], [-0.077, 0.058, -10.504], [1.604, 6.368, -9.95], [1.646, 2.762, -10.508], [3.142, 3.646, -9.749], [0.001, 3.627, -9.988], [-1.587, 6.36, -9.965], [-1.563, 2.646, -10.548], [0.003, 5.457, -10.472], [1.568, 0.912, -7.96], [3.154, 5.476, -7.265], [3.146, 3.641, -7.839], [0.008, 5.453, -7.319], [0.001, 3.63, -7.971], [0.019, -0.005, -7.269], [1.553, 2.717, -7.276], [1.593, 6.365, -7.954], [-1.57, 2.738, -5.37], [0.003, 5.45, -5.396], [0.01, -0.003, -5.372], [1.565, 2.722, -5.374], [1.569, 6.355, -4.814], [-1.567, 6.356, -4.815], [3.147, 3.635, -4.825], [0.002, 3.64, -4.813], [1.573, 6.356, -2.846], [-1.573, 6.356, -2.846], [3.145, 3.632, -2.846], [0.0, 3.632, -2.846], [-1.573, 2.724, -2.178], [0.0, 5.448, -2.178], [0.0, 0.0, -2.178], [1.573, 2.724, -2.178], [-1.573, 2.724, -0.286], [0.0, 5.448, -0.286], [0.0, 0.0, -0.286], [1.573, 2.724, -0.286], [1.573, 6.356, 0.286], [-1.573, 6.356, 0.286], [3.145, 3.632, 0.286], [0.0, 3.632, 0.286], [1.573, 6.356, 2.252], [-1.573, 6.356, 2.252], [3.145, 3.632, 2.252], [0.0, 3.632, 2.252], [-1.573, 2.724, 2.919], [0.0, 5.448, 2.919], [0.0, 0.0, 2.919], [1.573, 2.724, 2.919], [-1.575, 2.722, 4.819], [0.0, 5.447, 4.822], [-0.002, -0.002, 4.826], [1.569, 2.727, 4.817], [1.574, 6.351, 5.384], [-1.572, 6.361, 5.373], [3.139, 3.632, 5.383], [-0.006, 3.629, 5.387], [1.577, 0.922, 7.338], [-0.014, 3.629, 7.362], [3.138, 3.634, 7.356], [1.58, 6.343, 7.362], [0.006, 0.005, 7.952], [-0.01, 5.448, 7.99], [-1.57, 2.71, 8.039], [1.562, 2.732, 8.023], [-3.101, 5.417, 9.834], [0.014, 5.502, 9.896], [3.103, 5.442, 9.969], [1.559, 2.723, 9.931], [1.559, 6.38, 10.421], [1.564, 0.911, 10.438], [3.17, 3.579, 10.467], [-0.018, 3.664, 10.495], [3.569, 2.746, 12.429], [1.504, 0.907, 12.574], [-0.292, 4.062, 12.579], [-0.659, 1.989, 14.237], [1.671, 3.35, 14.257], [1.777, 5.933, 14.824], [1.608, 0.786, 15.153], [3.374, 3.135, 16.304], [-0.036, 3.591, 16.303], [-2.278, 4.718, 17.326], [0.076, 6.106, 17.414], [0.965, 1.831, 18.424], [2.337, 4.907, 18.374], [3.918, 2.208, 19.594], [-0.602, 4.527, 19.572], [1.668, 3.368, 20.655], [-0.711, 1.995, 20.658]]}}], "notes_on_the_results": {"notes": ["the search could add or remove atoms at the chemical potentials given, as if from a reservoir, and the interface energy includes what that gained; had the two crystals been their only source, with pure elements left over or the alloy's proportions shifted, the same cells would give 2.20 J/m², or less if those elements reacted in turn"]}, "run_times": ["structure search with the learned potential PET-MAD, 4 runs (73 to 145 atoms): 352 to 813 s each on 16 vCPUs (AMD EPYC, Intel Xeon).", "r²SCAN relaxation in our DFT code, 4 runs (73 to 145 atoms): 137 to 485 s each on 16 vCPUs (AMD EPYC).", "r²SCAN single point in our DFT code (73 atoms): 234 s on 16 vCPUs (AMD EPYC).", "r²SCAN single point in our DFT code, 3 runs (98 to 145 atoms): 112 to 325 s each on 16 vCPUs (AMD EPYC, Intel Xeon)."]}